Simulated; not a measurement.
{"formula": "KMo2O2(PO4)(P2O7)", "space_group": "C2/c", "property": "relaxed structure and formation energy", "method": {"name": "r²SCAN+U (U = 2.7 eV on Mo)", "program": "dft", "known_error": "On oxides and halides with a U in our tests, it missed measured formation enthalpies by 0.03 eV per atom and volumes by 1% on average. Its competing phases and elements may have used one too. Put on one zero, their energies agreed within 0.13 meV per atom in nine of ten, but about one magnetic run in fifty ended in another state."}, "notes": ["A learned potential took the relaxation's first steps, and DFT finished it. No distortion of lower symmetry was looked for, except any that an order of spins or orbitals brings, so the crystal may be unstable against one.", "The hull is built from a list of measured and predicted phases of these elements, in the same method. Most of those were relaxed by a learned potential and then loosely by DFT, which in a few left the potential's cell as it was.", "The energies of the metals with a U, and of O₂, F₂ and Cl₂, each have a shift that is fitted to measured formation enthalpies.", "A label such as P1 counts that element's sites, in the structure's order.", "The formation energy is relative to bcc K, Mo's fitted energy, black P (measured enthalpies usually start from red P or else from white P, which lies higher) and O₂'s fitted energy.", "The gap in r²SCAN+U may be too narrow, but a U on Mo or W can also open a gap in a crystal that is really a metal.", "r²SCAN+U can choose the wrong magnetic order, or give one to a crystal that really has none.", "A U can give moments to a compound with one d electron that really has none, as it does the metal SrVO₃, and VO₂, whose ions really pair."], "caution": "Some of these results are doubtful; see the notes after them.", "structure": {"cell": {"a": 10.799, "b": 14.078, "c": 8.886, "beta": 126.53}, "sites": [["K", "4c", 0.25, 0.25, 0], ["Mo", "8f", 0.2453, 0.0804, 0.671], ["P", "4e", 0, 0.9892, 0.25], ["P", "8f", 0.0572, 0.2955, 0.4391], ["O", "4e", 0, 0.2393, 0.25], ["O", "8f", 0.0522, 0.0515, 0.4188], ["O", "8f", 0.0872, 0.3429, 0.0986], ["O", "8f", 0.1255, 0.2258, 0.5965], ["O", "8f", 0.1337, 0.0746, 0.7926], ["O", "8f", 0.1713, 0.3701, 0.4655], ["O", "8f", 0.1748, 0.4732, 0.7698]], "relaxed_in": "r²SCAN+U (U = 2.7 eV on Mo)", "before_relaxation": {"source": "a measured one from the Crystallography Open Database", "space_group": "C2/c", "cell": {"a": 10.743, "b": 14.084, "c": 8.852, "beta": 126.42}, "sites": [["K", "4c", 0.25, 0.25, 0], ["Mo", "8f", 0.2445, 0.0818, 0.6702], ["P", "4e", 0, 0.9894, 0.25], ["P", "8f", 0.0567, 0.2953, 0.4393], ["O", "4e", 0, 0.2396, 0.25], ["O", "8f", 0.0523, 0.0519, 0.419], ["O", "8f", 0.088, 0.3426, 0.0981], ["O", "8f", 0.1248, 0.2255, 0.5967], ["O", "8f", 0.1342, 0.074, 0.7927], ["O", "8f", 0.1712, 0.3697, 0.4665], ["O", "8f", 0.173, 0.4754, 0.7708]]}}, "values": {"formation_energy_eV_per_atom": -2.345, "energy_above_hull_meV_per_atom": 0, "band_gap_eV": 2.68, "gap_is_direct": false, "least_direct_gap_eV": 2.73, "density_g_per_cm3": 3.25, "volume_Å3_per_atom": 14.28, "magnetic_order": "ferromagnetic", "kind_of_order_is_decided_in_this_method": false, "net_moment_μB_per_formula_unit": 2.0, "dimensions_of_bonding": 3, "is_polar": false, "nearest_neighbours_Å": {"P–O": 1.49, "Mo–O": 1.66, "K–O": 2.72}, "neighbours": {"K": "10 O (6 at 2.72 to 3.01 and 4 at 3.57 to 3.63 Å) [2 more O at 4.15 Å]", "Mo": "6 O (1 at 1.66 and 5 at 1.99 to 2.30 Å) [MoO₆ octahedron, uneven bonds, angles 77 to 100°]", "P1 and P2": "4 O at 1.49 to 1.61 Å", "O1": "2 P at 1.61 Å (121° apart)", "O2 and O6": "1 P at 1.53 Å and 1 Mo at 1.99 to 2.02 Å (P–O–Mo 139°)", "O3 and O4": "1 P at 1.49 to 1.54 Å, 1 Mo at 2.05 to 2.30 Å (P–O–Mo 128 to 137°) and 1 K at 2.72 to 3.01 Å", "O5": "1 P at 1.54 Å, 1 Mo at 2.04 Å (P–O–Mo 131°) and 1 K at 2.88 Å", "O7": "1 Mo at 1.66 Å and 1 K at 3.57 Å"}, "shortest_distances_of_other_pairs_Å": {"K–P": 3.72, "K–Mo": 3.75}, "lowest_mixture_of_other_formulas": [{"formula": "KMoO(P2O7)", "space_group": "P2_1/c", "share_of_atoms": 0.632, "formation_energy_eV_per_atom": -2.394, "structure_is_from": "the Materials Project"}, {"formula": "MoO(PO4)", "space_group": "P4/n", "share_of_atoms": 0.368, "formation_energy_eV_per_atom": -2.251, "structure_is_from": "the Materials Project"}], "energy_above_that_mixture_meV_per_atom": -4}, "measured": ["Measured at an unlisted temperature: a = 10.743 Å, b = 14.084 Å, c = 8.852 Å and β = 126.42° (Leclaire et al., Journal of Solid State Chemistry, 1983; COD 1001236). The relaxed volume is 0.7% larger. In the measured cell, the relaxed fractional coordinates put every atom within 0.04 Å of its measured place.", "Measured: volume 14.18 Å³/atom (diffraction)."], "notes_on_the_results": {"notes": ["Another state ties with parallel spins, which are shown by convention.", "The lowest orders that were compared lie within 1 meV per magnetic atom of each other, so in this method the crystal would order only below about 10 K, if at all, unless other pairs of spins couple more strongly.", "Through its 6 O, Mo shares corners with 5 P. Through its 4 O, P1 shares corners with 4 Mo. Through its 4 O, P2 shares corners with 3 Mo and 1 P (P–O–P 121°). That count leaves out K.", "Another structure of this formula, one from the Materials Project in space group P2_1/c, lies 5 meV per atom above the crystal, which counts as a tie, and its volume is about 4% larger.", "The relaxed crystal is itself among the listed phases, one from the Materials Project, and the Materials Project or the COD lists a sample in its space group.", "The magnetic order is undecided, since the lowest states are too close to rank with confidence.", "The gap depends on the order: in r²SCAN+U and on the same k-points, another state, with opposed spins and no net moment, has a gap that is 0.13 eV wider.", "Occupations of the d shells' natural orbitals, out of 1 for each spin, with U = 2.7 eV on Mo: Mo, majority 0.98, 0.42, 0.38, 0.37, 0.32 and minority 0.39, 0.31 × 3, 0.14.", "The electrons with a U may settle in several states, and this is the lowest that a search found in this cell.", "The band gap is indirect, from Γ to the zone-boundary point k = (0.5, 0.5, 0). Both edges of the gap belong to the majority spin. The least direct gap within one spin lies at a point near k = (0.15, 0.08, 0.04). Here k is in the reciprocal axes of the conventional cell."]}, "run_times": {"relaxation_and_ground_state": ["The learned potential PET-MAD, first guess at the structure, which DFT may not use (38 atoms): 14 s on 4 vCPUs (Intel Xeon).", "r²SCAN+U single point, 22 runs: from 10 s (38 atoms, 3×3×3 k-mesh, light settings) to 2.0 min (38 atoms, 96 k-points, spin-polarised) on 16 vCPUs (AMD EPYC), summing to 11 min.", "r²SCAN+U search for the lowest filling of the orbitals, 2 runs (38 atoms, spin-polarised, light settings): 24 s (4 k-points) and 93 s (9 k-points) on 4 vCPUs (AMD EPYC).", "r²SCAN+U relaxation (38 atoms, 3×3×3 k-mesh, spin-polarised, 7 steps): 40 s on 16 vCPUs (AMD EPYC).", "r²SCAN+U single point with band energies, 3 runs (38 atoms, 96 k-points, spin-polarised): from 47 s (bands at 15 k-points) to 73 s (bands at 48 k-points) on 16 vCPUs (AMD EPYC), summing to 3.0 min.", "Together these used 4.1 vCPU-hours."]}}